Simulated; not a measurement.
{"material": "amorphous SiO₂/largely crystalline HfO₂ with an oxide layer of 75% Ce and 25% Ga", "family": "dipole layers between amorphous silica and largely crystalline hafnia", "design": {"dopant": "Ce", "codopant": "Ga", "share": 25}, "added_cations_1e14_per_cm2": {"Ce": 5.44, "Ga": 1.81}, "method": "Learned potentials made this structure. NEP89 quenched the two films, and PET-MAD relaxed them, and then, with every mass set to 25 u, melted the middle of the stack at 5000 K, held it at 3200 K for 4.5 ps, cooled it to 1400 K in 9 ps and then to 100 K, and relaxed it. r²SCAN at 500 eV (PAW, Γ point, dipole correction) then relaxed it for up to 12 steps, towards 0.12 eV/Å. Atoms tagged 0 stayed where the potentials put them, and those tagged 2 moved as one body. The undoped stacks' and crystalline oxides' values were calculated beforehand in the DFT code, with the same PAW files. A threshold shift is the vacuum step of a blank, which is the same stack with a layer of HfO₂, less this stack's.", "check_against_measurements": "This method missed its check: for six elements, differences between mean shifts were 0.32 V off, where 0.25 was allowed and predicting no change gives 0.44. That supports a large change's direction, and not its size. The other quantities are unchecked. No measured shift was compared for Ce. No measured shift was compared for Ga.", "limits": "There is no silicon channel, gate metal or fixed charge, and the layer was put at the interface by hand. The potentials have no explicit long-range electrostatics. PET-MAD's energies favour large dipoles more than r²SCAN's do, so it probably exaggerates differences between layers. The slab's free faces can set its gap. The melt's height is fixed by an assumed volume for each oxide, which the added thickness mostly repeats.", "note": "This is one small glass. Its step scatters from glass to glass by 0.6 to 1.2 V, depending on the layer, so only the mean of many is a prediction. A state's shares are as the DFT code divides it among the atoms, and another division would give other shares.", "zero_of_the_shifts": "The blank only adds HfO₂ to HfO₂, which should shift nothing, yet its vacuum step lies 0.26 ± 0.05 V from that of the stack with no layer, for an unknown cause. So the zero of these shifts is unsure by about that much, and those from the blank were mostly more negative than the measured ones.", "threshold_shift_of_all_cells_V": {"mean": -0.463, "standard_error": 0.065, "cells": 123, "mean_from_the_stack_with_no_layer": -0.201}, "r2SCAN": {"vacuum_step_hafnia_less_silica_eV": -0.147, "slab_gap_eV": 0.971, "highest_filled_state_shares": {"Si": 0.0, "O": 0.95, "Hf": 0.05, "Ce": 0.0, "Ga": 0.0}, "lowest_empty_state_shares": {"Si": 0.0, "O": 0.03, "Hf": 0.0, "Ce": 0.97, "Ga": 0.0}, "threshold_shift_V": -0.704, "largest_force_left_eV_per_angstrom": 0.093, "dopants": {"Ce": {"effective_coordination_number": 4.99, "oxygen_bond_angstrom": 2.235, "share_of_its_oxygens_on_Si": 0.42, "share_of_its_oxygens_on_Hf": 0.58}, "Ga": {"effective_coordination_number": 4.21, "oxygen_bond_angstrom": 1.893, "share_of_its_oxygens_on_Si": 0.33, "share_of_its_oxygens_on_Hf": 0.44}}, "Si_O_Si_bridges": 40, "oxygens_on_one_Si": 16, "O_O_bonds": 0}, "structure_from_the_learned_potentials": {"cell_angstrom": [10.5, 10.5, 29.0], "elements": "Si O Si O O O O O O Si O O O O Si Si O Si O Si O O O O Si O Si Si O O Si O O Si Si Si O O O Si O Si O O O Si Si Si Si O O O O O O O O O O O Si Si O O Si O O Si O O O O O O O Hf Hf O O Hf O O O Hf O O Hf O Hf O O Hf O Hf O O Hf Hf O O Hf O O Hf O O O O Hf Hf Hf O O O O O Hf O Hf O O O O O O O O Hf Hf O O O Hf Hf Hf O O O O O O Hf Hf O O Ce Ce Ce O Ga Ce O Ce O O O O O O O O O O O Ce Ga O", "tags": "00010100001101010001111001111001111101100101001000011001000111011110001111212111112121212121211111221211212122221112212222211211122122121222122211111111111111111111111", "positions_angstrom": [[9.522, 5.212, 6.361], [1.116, 10.161, 7.572], [8.882, 2.516, 6.355], [4.985, 7.52, 15.506], [2.77, 6.05, 5.529], [6.775, 4.173, 11.977], [8.828, 3.955, 5.578], [6.67, 3.954, 8.927], [2.35, 8.626, 5.647], [1.227, 9.735, 5.982], [9.572, 10.24, 12.883], [9.03, 5.636, 12.576], [7.623, 1.512, 6.088], [4.472, 8.019, 10.23], [9.323, 7.994, 6.301], [3.464, 4.409, 9.061], [2.025, 3.406, 5.267], [4.542, 7.228, 8.812], [2.175, 1.933, 7.317], [2.681, 0.565, 11.165], [10.01, 9.131, 10.084], [0.729, 1.957, 9.409], [2.107, 2.062, 11.535], [5.944, 7.46, 7.993], [6.15, 8.318, 6.613], [1.668, 10.041, 11.953], [6.957, 4.16, 15.852], [9.57, 7.632, 9.365], [2.688, 0.295, 9.552], [8.635, 5.38, 7.729], [1.447, 2.0, 5.86], [7.835, 10.399, 10.897], [6.185, 2.032, 10.793], [8.051, 0.226, 12.527], [9.72, 5.125, 11.229], [1.272, 3.042, 10.563], [1.71, 0.561, 5.139], [4.261, 3.06, 9.38], [6.899, 10.053, 13.428], [3.375, 7.465, 6.097], [9.518, 6.581, 5.519], [6.555, 2.63, 12.274], [7.717, 8.217, 6.193], [4.384, 5.695, 9.339], [3.365, 7.484, 7.723], [2.111, 4.739, 6.243], [6.952, 1.21, 16.439], [8.258, 4.146, 8.704], [6.875, 0.624, 7.254], [3.033, 4.495, 7.538], [9.944, 7.774, 7.807], [7.96, 1.842, 12.64], [0.298, 3.944, 11.509], [5.924, 9.937, 6.706], [8.842, 2.826, 7.952], [8.006, 8.109, 9.404], [4.935, 7.755, 5.642], [0.576, 4.932, 6.741], [10.242, 9.147, 5.613], [10.174, 6.496, 10.325], [8.324, 9.701, 9.576], [5.809, 2.652, 9.38], [5.98, 1.523, 8.246], [8.075, 0.063, 16.245], [5.032, 7.615, 11.736], [8.809, 4.366, 10.156], [3.224, 4.949, 14.913], [1.67, 0.915, 8.47], [10.326, 1.927, 5.983], [8.086, 10.448, 8.099], [2.111, 4.266, 9.912], [0.569, 9.977, 16.163], [4.667, 6.218, 12.559], [1.561, 6.936, 20.254], [1.477, 4.952, 23.856], [9.503, 9.88, 17.601], [8.482, 6.397, 22.326], [3.236, 6.482, 18.244], [6.665, 4.524, 19.334], [10.213, 7.616, 19.731], [8.64, 8.977, 19.285], [5.11, 1.341, 20.115], [6.725, 2.562, 21.85], [10.242, 2.31, 19.629], [1.47, 2.509, 23.794], [4.349, 8.61, 12.829], [3.226, 3.805, 23.433], [8.791, 3.522, 18.923], [6.727, 3.812, 23.437], [9.032, 8.024, 16.49], [4.98, 10.203, 23.853], [2.906, 2.684, 19.349], [10.224, 7.804, 21.835], [3.374, 7.867, 19.705], [4.36, 3.916, 19.819], [1.528, 1.403, 20.224], [8.289, 5.359, 18.426], [4.869, 0.128, 18.449], [6.73, 0.031, 22.04], [8.483, 10.209, 23.851], [6.842, 2.574, 19.75], [3.23, 5.276, 22.041], [10.244, 6.087, 18.385], [6.719, 8.086, 19.599], [10.227, 0.031, 22.029], [2.774, 1.571, 14.528], [3.225, 2.554, 21.845], [3.538, 1.543, 17.846], [4.98, 1.146, 22.331], [10.23, 9.058, 23.419], [1.478, 1.143, 22.318], [10.219, 2.558, 21.839], [2.829, 9.378, 14.894], [10.11, 1.124, 18.111], [0.628, 8.824, 18.44], [8.478, 2.516, 23.802], [4.98, 6.394, 22.329], [6.321, 4.73, 14.518], [3.231, 9.057, 23.423], [6.74, 7.81, 21.844], [3.234, 7.803, 21.84], [3.232, 0.027, 22.032], [4.974, 4.955, 23.861], [3.285, 9.241, 18.107], [4.983, 9.183, 19.98], [1.48, 7.761, 23.788], [1.157, 3.74, 18.982], [1.51, 5.396, 17.509], [6.901, 5.869, 12.937], [8.49, 7.766, 23.801], [6.729, 5.282, 22.047], [1.643, 7.185, 16.217], [8.478, 1.15, 22.324], [1.479, 6.389, 22.322], [4.881, 5.22, 18.489], [4.973, 2.512, 23.806], [8.419, 1.414, 20.286], [4.985, 7.762, 23.799], [8.479, 4.96, 23.858], [10.229, 5.276, 22.037], [5.012, 6.66, 20.128], [6.735, 9.059, 23.429], [10.225, 3.806, 23.429], [1.481, 10.203, 23.843], [6.663, 6.735, 18.042], [9.923, 6.57, 14.968], [3.876, 3.19, 15.608], [4.758, 0.15, 13.751], [4.142, 0.453, 11.748], [1.898, 8.865, 16.955], [1.233, 0.165, 14.332], [6.6, 1.492, 18.02], [3.346, 7.104, 14.359], [0.446, 4.987, 15.871], [5.453, 2.231, 13.413], [5.666, 4.145, 16.874], [8.181, 5.062, 16.402], [6.633, 7.473, 11.718], [0.557, 7.843, 13.337], [3.138, 4.09, 17.505], [7.409, 2.593, 15.736], [6.356, 9.28, 17.915], [5.5, 0.613, 15.947], [7.803, 7.074, 14.406], [6.928, 8.283, 16.005], [0.137, 8.988, 11.981], [8.395, 6.591, 20.169]]}, "structure_after_r2SCAN": {"cell_angstrom": [10.5, 10.5, 29.0], "elements": "Si O Si O O O O O O Si O O O O Si Si O Si O Si O O O O Si O Si Si O O Si O O Si Si Si O O O Si O Si O O O Si Si Si Si O O O O O O O O O O O Si Si O O Si O O Si O O O O O O O Hf Hf O O Hf O O O Hf O O Hf O Hf O O Hf O Hf O O Hf Hf O O Hf O O Hf O O O O Hf Hf Hf O O O O O Hf O Hf O O O O O O O O Hf Hf O O O Hf Hf Hf O O O O O O Hf Hf O O Ce Ce Ce O Ga Ce O Ce O O O O O O O O O O O Ce Ga O", "tags": "00010100001101010001111001111001111101100101001000011001000111011110001111212111112121212121211111221211212122221112212222211211122122121222122211111111111111111111111", "positions_angstrom": [[9.522, 5.212, 6.361], [1.116, 10.161, 7.572], [8.882, 2.516, 6.355], [5.099, 8.42, 15.096], [2.77, 6.05, 5.529], [6.86, 4.377, 11.993], [8.828, 3.955, 5.578], [6.67, 3.954, 8.927], [2.35, 8.626, 5.647], [1.227, 9.735, 5.982], [9.651, 10.383, 12.81], [9.082, 5.786, 12.496], [7.623, 1.512, 6.088], [4.49, 8.146, 10.127], [9.323, 7.994, 6.301], [3.458, 4.421, 9.062], [2.025, 3.406, 5.267], [4.542, 7.228, 8.812], [2.175, 1.933, 7.317], [2.755, 0.676, 11.134], [10.044, 9.197, 10.065], [0.717, 1.952, 9.406], [2.057, 2.126, 11.548], [5.944, 7.46, 7.993], [6.15, 8.318, 6.613], [1.743, 10.185, 11.938], [7.171, 4.648, 15.719], [9.61, 7.682, 9.368], [2.742, 0.364, 9.535], [8.635, 5.38, 7.729], [1.447, 2.0, 5.86], [7.88, 10.514, 10.864], [6.246, 2.163, 10.814], [8.12, 0.371, 12.479], [9.751, 5.185, 11.187], [1.233, 3.077, 10.535], [1.71, 0.561, 5.139], [4.258, 3.073, 9.378], [6.982, 10.218, 13.421], [3.375, 7.465, 6.097], [9.518, 6.581, 5.519], [6.646, 2.828, 12.257], [7.717, 8.217, 6.193], [4.355, 5.718, 9.377], [3.365, 7.484, 7.723], [2.111, 4.739, 6.243], [7.191, 1.731, 16.167], [8.258, 4.146, 8.704], [6.875, 0.624, 7.254], [3.033, 4.495, 7.538], [9.944, 7.774, 7.807], [8.044, 1.99, 12.59], [0.293, 3.975, 11.516], [5.924, 9.937, 6.706], [8.842, 2.826, 7.952], [8.044, 8.145, 9.419], [4.935, 7.755, 5.642], [0.576, 4.932, 6.741], [10.242, 9.147, 5.613], [10.238, 6.504, 10.246], [8.36, 9.74, 9.582], [5.81, 2.663, 9.375], [5.98, 1.523, 8.246], [8.297, 0.6, 15.873], [5.095, 7.877, 11.632], [8.841, 4.385, 10.14], [3.431, 5.434, 14.646], [1.67, 0.915, 8.47], [10.326, 1.927, 5.983], [8.086, 10.448, 8.099], [2.085, 4.281, 9.883], [0.686, 10.581, 15.78], [4.787, 6.49, 12.452], [1.801, 7.608, 19.894], [1.715, 5.674, 23.538], [9.699, 10.513, 17.292], [8.72, 7.119, 22.008], [3.509, 7.171, 17.931], [6.895, 5.173, 19.17], [10.446, 8.29, 19.408], [8.868, 9.644, 18.964], [5.28, 2.112, 19.74], [6.963, 3.284, 21.532], [10.504, 2.936, 19.302], [1.708, 3.231, 23.475], [4.293, 8.903, 12.592], [3.463, 4.526, 23.114], [9.027, 4.16, 18.653], [6.965, 4.533, 23.118], [9.236, 8.574, 16.198], [5.218, 10.925, 23.534], [3.229, 3.32, 19.132], [10.462, 8.526, 21.517], [3.602, 8.575, 19.382], [4.464, 4.743, 19.621], [1.784, 2.049, 19.893], [8.499, 5.995, 18.214], [5.111, 0.774, 18.099], [6.968, 0.753, 21.721], [8.72, 10.931, 23.532], [7.131, 3.21, 19.438], [3.468, 5.997, 21.722], [10.444, 6.733, 18.08], [6.934, 8.749, 19.288], [10.464, 0.752, 21.711], [2.912, 2.137, 14.423], [3.462, 3.276, 21.526], [3.819, 2.255, 17.505], [5.218, 1.868, 22.012], [10.468, 9.78, 23.1], [1.715, 1.865, 22.0], [10.456, 3.28, 21.521], [2.875, 9.985, 14.668], [10.317, 1.775, 17.752], [0.846, 9.472, 18.07], [8.716, 3.238, 23.484], [5.218, 7.116, 22.011], [6.331, 5.227, 14.487], [3.469, 9.779, 23.104], [6.978, 8.532, 21.526], [3.471, 8.525, 21.522], [3.47, 0.749, 21.714], [5.212, 5.677, 23.542], [3.488, 9.933, 17.757], [5.211, 9.907, 19.664], [1.717, 8.483, 23.47], [1.443, 4.388, 18.731], [1.785, 6.002, 17.383], [7.0, 6.172, 12.824], [8.727, 8.488, 23.483], [6.967, 6.004, 21.729], [1.836, 7.762, 15.955], [8.716, 1.872, 22.006], [1.717, 7.111, 22.004], [5.131, 5.887, 18.257], [5.21, 3.234, 23.488], [8.692, 2.058, 19.972], [5.223, 8.484, 23.481], [8.717, 5.682, 23.539], [10.466, 5.998, 21.718], [5.259, 7.394, 19.808], [6.973, 9.781, 23.11], [10.463, 4.528, 23.11], [1.718, 10.925, 23.525], [6.88, 7.318, 17.727], [10.092, 6.948, 14.89], [4.185, 3.701, 15.454], [4.817, 0.355, 13.768], [4.191, 0.761, 11.758], [2.115, 9.51, 16.566], [1.317, 0.956, 14.051], [6.951, 2.017, 17.756], [3.372, 7.502, 14.155], [0.773, 5.443, 15.752], [5.558, 2.486, 13.411], [5.983, 4.554, 16.834], [8.424, 5.546, 16.182], [6.701, 7.812, 11.644], [0.745, 7.832, 13.122], [3.451, 4.764, 17.224], [7.622, 3.108, 15.432], [6.57, 9.853, 17.59], [5.683, 1.163, 15.808], [7.984, 7.402, 14.198], [7.129, 8.797, 15.677], [0.242, 9.126, 11.977], [8.618, 7.286, 19.858]]}, "run_times": ["melt and quench of 2 cells with the learned potential PET-MAD, 64 runs (167 atoms): 2,063 to 5,001 s each on 4 vCPUs (AMD EPYC, Intel Xeon).", "r²SCAN relaxation, 128 runs (167 atoms): 434 to 13,799 s each on 16 vCPUs (AMD EPYC, Intel Xeon).", "HSE06 single point, 4 runs (167 atoms): 563 to 1,136 s each on 16 vCPUs (AMD EPYC, Intel Xeon)."]}